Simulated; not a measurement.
{"formula": "MgNiRhGa", "space_group": "F-43m", "property": "orbital make-up of the electronic states", "method": {"name": "r²SCAN, with Löwdin's projections of the states", "program": "our DFT code", "known_error": "In our tests on 61 crystals, our DFT code and VASP agreed within 0.05 eV on a centre and 1 point on a share nine times in ten, but another choice of orbitals often changes a share by 10 to 60% of itself, and typically moves a centre by 0.1 eV, or by 0.3 for an early metal's d and 0.7 for a metal's p."}, "notes": ["Our DFT code projects the states on free atoms' orbitals, made orthogonal by Löwdin's method, and our own script averages over energy, so counts and shares are approximate.", "A shell's centre is the mean energy of the middle 80% of its filled states, over all its element's atoms, and its marks are the means around their 10% and 90% points. Its count includes its share of the bonds, so a formally empty shell has one too.", "Energies are from the Fermi level, and states are counted down to −12 eV, or −17 for Ga 4s and Ga 4p. A shell may have gaps between its marks, so its centre is a mean and needn't be a level. Weight in a distant band can pull a mark far out, and the centre too.", "Densities of states are of both spins, and are converged to about 5%, except beside narrow peaks and in dips. Those at the Fermi level are averaged over about 0.1 eV, so beside a steep edge they take in its tail.", "The rest of the states lies in shells that aren't named, such as most elements' outer s, or in no orbital, as between the atoms. Most metals' empty p shells aren't projected on, so their neighbours' counts and shares take in part of that weight."], "values": {"filled_shells": {"Ni 3d": {"electrons_per_atom": 9.0, "centre_eV": -2.04, "lower_mark_eV": -3.5, "upper_mark_eV": -1.3}, "Rh 4d": {"electrons_per_atom": 8.7, "centre_eV": -2.93, "lower_mark_eV": -4.8, "upper_mark_eV": -1.4}, "Ga 4s": {"electrons_per_atom": 1.3, "centre_eV": -7.68, "lower_mark_eV": -9.3, "upper_mark_eV": -3.6}, "Ga 4p": {"electrons_per_atom": 2.7, "centre_eV": -3.97, "lower_mark_eV": -6.2, "upper_mark_eV": -1.3}}, "states_at_the_fermi_level_per_eV_per_atom": 0.47, "mean_states_per_eV_per_atom_in_ranges_from_the_fermi_level": {"−1.5 to 0 eV": 0.47, "−0.3 to 0 eV": 0.3, "0 to 0.3 eV": 0.6, "0 to 1.5 eV": 0.41}, "shares_at_the_fermi_level_percent": {"Ni 3d": 37, "Rh 4d": 29, "Ga 4p": 21, "Ga 4s": 2, "the rest": 12}, "states_at_the_fermi_level_per_eV_per_atom_of_its_element": {"Ni 3d": 0.7, "Rh 4d": 0.54, "Ga 4s": 0.029, "Ga 4p": 0.39}}, "structure": {"cell": {"a": 5.964}, "sites": [["Mg", "4a", 0, 0, 0], ["Ni", "4c", 0.25, 0.25, 0.25], ["Rh", "4d", 0.75, 0.75, 0.75], ["Ga", "4b", 0.5, 0.5, 0.5]], "relaxed_in": "r²SCAN", "starting_structure": "a calculated one from the Open Quantum Materials Database"}, "ground_state": {"method": "r²SCAN", "program": "our DFT code", "energy_above_hull_meV_per_atom": 43, "magnetic_order": "none"}, "notes_on_the_results": {"notes": ["Within 1.5 eV of the Fermi level the density of states, per eV and atom and averaged over about 0.1 eV, is highest (2.03) at the lower end of that range. Within 1.5 eV of the Fermi level it is lowest (0.16) at −0.45 eV."]}, "run_times": {"this_property": ["Our DFT code, r²SCAN single point with density of states (4 atoms, 10×10×10 k-mesh, 19×19×19 k-mesh for the density of states): 18 s on 4 vCPUs (AMD EPYC)."]}}